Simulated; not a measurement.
{"formula": "C15H12CdN4O4", "space_group": "P-1", "property": "spin–orbit splittings at the band edges", "method": {"name": "r²SCAN with spin–orbit coupling", "program": "dft", "known_error": "In our tests on 11 semiconductors with no atom heavier than tellurium, r²SCAN's split-off energies were typically 5% under the measured ones (in Carrier and Wei, arXiv:cond-mat/0403409), while its gaps are usually too narrow, and its spin splittings have had only one test against measurement (Sakano et al., arXiv:1205.3005)."}, "notes": ["The bands, and so the gap, were made self-consistent with spin–orbit coupling, with no atom moved.", "The crystal has an inversion, which with time reversal keeps every level twofold, so no band's spins are split.", "Coordinates of k are in the reciprocal axes of the conventional cell.", "The remaining notes are on the crystal's structure and ground state.", "The gap in r²SCAN+rVV10 is typically 20 to 30% too narrow, by our tests."], "caution": "The crystal's structure or ground state is in some doubt; see the notes after the results.", "structure": {"cell": {"a": 7.756, "b": 9.366, "c": 10.829, "alpha": 101.54, "beta": 104.4, "gamma": 104.11}, "sites": [["Cd", "2i", 0.2189, 0.3363, 0.3532], ["C", "2i", 0.0704, 0.4279, 0.8331], ["C", "2i", 0.1354, 0.1947, 0.7135], ["C", "2i", 0.1306, 0.8439, 0.8114], ["C", "2i", 0.1426, 0.347, 0.0404], ["C", "2i", 0.1619, 0.3925, 0.6297], ["C", "2i", 0.1783, 0.1613, 0.5984], ["C", "2i", 0.3218, 0.9257, 0.9087], ["C", "2i", 0.3365, 0.5657, 0.0462], ["C", "2i", 0.348, 0.0454, 0.0186], ["C", "2i", 0.3843, 0.5357, 0.1664], ["C", "2i", 0.3639, 0.891, 0.3917], ["C", "2i", 0.3815, 0.6827, 0.5045], ["C", "2i", 0.4219, 0.0417, 0.3878], ["C", "2i", 0.4407, 0.8474, 0.5035], ["C", "2i", 0.4747, 0.8801, 0.8907], ["O", "2i", -0.0014, 0.8999, 0.8149], ["O", "2i", 0.1074, 0.7174, 0.7305], ["O", "2i", 0.2409, 0.5918, 0.4112], ["O", "2i", 0.4751, 0.6433, 0.5976], ["N", "2i", 0.1271, 0.3426, 0.7322], ["N", "2i", 0.1819, 0.4443, 0.9668], ["N", "2i", 0.1945, 0.2857, 0.547], ["N", "2i", 0.2625, 0.399, 0.1614], ["H", "2i", 0.0268, 0.2419, 0.0024], ["H", "2i", 0.0754, 0.6281, 0.1777], ["H", "2i", 0.0833, 0.5407, 0.8172], ["H", "2i", 0.1072, 0.1265, 0.7799], ["H", "2i", 0.1625, 0.5051, 0.6206], ["H", "2i", 0.1977, 0.057, 0.5496], ["H", "2i", 0.228, 0.0776, 0.0335], ["H", "2i", 0.259, 0.8046, 0.3073], ["H", "2i", 0.3602, 0.0736, 0.3004], ["H", "2i", 0.3957, 0.6592, 0.0099], ["H", "2i", 0.4534, 0.787, 0.8051], ["H", "2i", 0.4952, 0.6039, 0.2563]], "relaxed_in": "r²SCAN+rVV10", "starting_structure": "a measured one from the Crystallography Open Database"}, "values": {"r²SCAN_gap_without_the_coupling_eV": 3.41, "r²SCAN_gap_with_the_coupling_eV": 3.41, "valence_top_at": "zone-boundary point k = (0, 0, 0.5)", "conduction_bottom_at": "zone-boundary point k = (0.5, −0.5, 0)", "valence_spin_splitting_meV": 0, "valence_spin_splitting_coefficient_α_eV_Å": 0, "conduction_spin_splitting_meV": 0, "conduction_spin_splitting_coefficient_α_eV_Å": 0}, "ground_state": {"method": "r²SCAN+rVV10", "program": "dft", "energy_above_hull_meV_per_atom": 195, "magnetic_order": "none"}, "notes_on_the_results": {"notes": ["Without the coupling, neither edge is a threefold level that lies clear of the other bands, so no split-off energy is given.", "The remaining notes are on the crystal's structure and ground state.", "Its volume ends 6% smaller than in the measured structure from which it began."]}, "run_times": {"this_property": ["r²SCAN single point, 2 runs (72 atoms): 13 s (18 k-points) and 26 s (60 k-points) on 16 vCPUs (AMD EPYC).", "r²SCAN single point with band energies, 3 runs (72 atoms, 18 k-points): from 24 s (bands at 30 k-points) to 48 s (bands at 87 k-points) on 16 vCPUs (AMD EPYC), summing to 1.8 min.", "r²SCAN+SOC single point with band energies (72 atoms, 18 k-points, with a search for the band edges over many further k-points): 46 s on 16 vCPUs (AMD EPYC).", "Together these used 51 vCPU-minutes."]}}